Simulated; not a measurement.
{"fragment": "BN", "formula": "BN", "face": "CoAl(110)", "about": "Part of a survey of atoms and small clusters of C, B, Si and P, some with N or O, which a precursor or co-reactant might leave in the thermal atomic layer deposition of CoAl on itself. The slab was cut from the crystal at rev-vdW-DF2's lattice (a = 2.839 Å), and is 6.2 Å thick, with its lowest 50% of atoms held and Al and Co outermost. It's the face that NiAl and RhAl have lowest in rev-vdW-DF2, and its surface energy is 5% above that of CoAl's own lowest, (210), at the middle of the film's range of chemical potentials. In rev-vdW-DF2's tests of this slab with Cl, CO and an adatom, a finer k-mesh than the energies' moved an energy of adsorption by up to 0.02 eV (0.8%), a wider cell (where the site was the same) by 0.006 eV (0.3%), and more held layers by 0.04 eV (1.9%), where the percentages are of those energies' mean size. The clean slab has no moment in rev-vdW-DF2, but r²SCAN+rVV10 has a magnetic state that is 41 meV an atom lower, which isn't used.", "method": "Plane-wave PAW DFT. rev-vdW-DF2 made the structures and vibrations, from starts that learned potentials proposed, and r²SCAN+rVV10, optB88-vdW and RPBE are single points on those structures. optB88-vdW is close kin to rev-vdW-DF2, so their agreement shows little, and RPBE has no dispersion, so it binds large fragments too weakly. A star marks what is adsorbed. Each fragment is alone in its cell on a clean face, where a film that grows is crowded and rough. Energies are electronic, with no zero-point energy unless they say so. The slab is Al32Co32, with its lowest 32 atoms held, in a cell of 0.91 nm² by 20 Å, with a dipole correction. Its k-mesh is 2×2 shifted for structures and 3×3 shifted for energies, which are extrapolated from a Gaussian smearing of 0.2 eV. Each energy had a search for lower electronic states. rev-vdW-DF2's also tested for a magnet, and the other methods have spin only where it found one. Free molecules and solids were relaxed in rev-vdW-DF2 too, in cells and meshes of their own, and each method has one cutoff for them and the slab. Atoms count as bonded within 1.22 times the sum of their covalent radii plus 0.1 Å, and hollows of different stacking aren't told apart. Wavenumbers are with the slab held still, so by the reduced mass the stretch of a bond to one of its atoms is too low, by up to about half where that atom is much the lighter.", "search": "The learned potential PET-MAD relaxed 40 starts, which were made by docking it at random sites. It then tried 16 changes to the lowest. Another learned potential relaxed 48 more starts. DFT relaxed 3 of the proposed structures.", "known_errors": ["Against 9 binding energies of H, O and small molecules on Ru, Rh and Ir, derived from measurements, the mean absolute error was 0.33 eV (29% of the mean size) in rev-vdW-DF2, 0.49 (43%) in r²SCAN+rVV10, 0.33 (29%) in optB88-vdW and 0.29 (25%) in RPBE. In rev-vdW-DF2, all of them were too strong. RPBE's error is mostly that of NH₃ and two alkanes, which it binds too weakly or not at all. In rev-vdW-DF2, 7 differences between them of over 0.2 eV (0.61 on average) were 25% off, and 100% had the right sign. So rev-vdW-DF2 missed our pass mark (0.2 eV and 25%, with differences under 50% off and 85% right in sign). Trends between faces are barely tested. No measured case had a halogen, a precursor or a large ligand, or was on Mo or a compound.", "No measured case had B, Si, P, a bare cluster or a C–C scission, and the error in an energy of formation grows with each atom.", "A random 75 early fragments were searched again, about three times as hard and from another seed. In rev-vdW-DF2 that found a state over 0.1 eV lower (3% of a mean formation energy) in 6 of them, by at most 0.8 eV. The larger ones among them had had about 50 to 65 starts on PET-MAD, where later ones have 112."], "formation_energy_eV": {"reaction": "BH3(g) + NH3(g) → BN* + 3 H2(g)", "rev-vdW-DF2": -1.1, "r²SCAN+rVV10": -1.09, "optB88-vdW": -1.07, "RPBE": -0.44, "range": "0.66 eV, 71% of their mean size (0.03 eV without RPBE)", "signs": "agree"}, "in_rev-vdW-DF2": {"bonded": "B to 1 Al and 2 Co; N to 2 Al and 1 Co", "bonds_to_the_slab_Å": {"B1–Co(s)": [1.92, 2.04], "B1–Al(s)": [2.19], "N2–Al(s)": [1.99, 2.05], "N2–Co(s)": [2.02]}, "own_bonds_Å": {"B1–N2": 1.38}, "bader_charge_e": -1.45, "bader_charges_e": {"B1": 0.63, "N2": -2.08}, "work_function_eV": {"clean": 5.0, "with_it": 5.07}, "d_band_centre_of_the_bonded_atoms_when_clean_eV": -0.72, "largest_move_of_a_slab_atom_Å": 0.29, "wavenumbers_cm-1": "317 368 385 439 536 1250", "poses_and_their_eV_above_it_on_the_structures_mesh": [["B to 1 Al and 2 Co; N to 2 Al and 1 Co", 0.0], ["B to 1 Al and 2 Co; N to 1 Al and 2 Co", 0.29], ["B to 2 Al and 1 Co; N to 2 Al and 1 Co", 0.35]], "structure_Å": "B1 0.00 0.00 1.17; N2 0.02 -1.37 1.27; Al(s) 1.55 -0.97 -0.04; Co(s) 0.48 1.36 -0.11; Co(s) -1.20 -0.82 -0.26; Al(s) -0.21 -3.06 0.24"}, "run_times": ["a search for a fragment's poses with the learned potential PET-MAD (66 atoms): 77 s on 16 vCPUs (Intel Xeon).", "relaxations with a learned potential, and not DFT (66 atoms): 5 s on one shared H100.", "rev-vdW-DF2 relaxation of a slab, 4 runs (64 to 66 atoms): 17 to 64 s each on 16 vCPUs (AMD EPYC, Intel Xeon).", "rev-vdW-DF2 single point on a slab, with a search for lower electronic states, 3 runs (64 to 66 atoms): 13 to 255 s each on 16 vCPUs (AMD EPYC).", "r²SCAN+rVV10 single point on a slab, with a search for lower electronic states, 2 runs (64 to 66 atoms): 79 to 324 s each on 16 vCPUs (AMD EPYC, Intel Xeon).", "optB88-vdW single point on a slab, with a search for lower electronic states, 2 runs (64 to 66 atoms): 28 to 47 s each on 16 vCPUs (AMD EPYC, Intel Xeon).", "RPBE single point on a slab, with a search for lower electronic states, 2 runs (64 to 66 atoms): 27 to 59 s each on 16 vCPUs (AMD EPYC, Intel Xeon).", "rev-vdW-DF2 force constants of an adsorbate by finite differences in the DFT code (66 atoms): 89 s on 16 vCPUs (AMD EPYC)."]}